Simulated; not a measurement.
{"formula": "Pd3Ag2Zn", "space_group": "Cmmm", "property": "relaxed structure and formation energy", "method": {"name": "r²SCAN", "program": "dft", "known_error": "On alloys and other crystals with few anions or none in our tests, it missed measured formation enthalpies by 0.05 eV per atom and volumes by 1.5% on average. Its competing phases and elements may have used any of our builds. Put on one zero, their energies agreed within 0.13 meV per atom in nine of ten, but about one magnetic run in fifty ended in another state."}, "notes": ["A learned potential took the relaxation's first steps, and DFT finished it. No distortion of lower symmetry was looked for, except any that an order of spins or orbitals brings, so the crystal may be unstable against one.", "The hull is built from a list of measured and predicted phases of these elements, in the same method. Most of those were relaxed by a learned potential and then loosely by DFT, which in a few left the potential's cell as it was.", "In our tests the cohesive energies of 22 transition metals missed by 0.4 eV per atom on average, and a compound carries its elements' errors in proportion.", "The states at the Fermi level are averaged over about 0.1 eV.", "A label such as Pd1 counts that element's sites, in the structure's order.", "The formation energy is relative to fcc Pd (ferromagnetic in r²SCAN, unlike the real metal; the moments lower that metal by about 10 meV per Pd atom), fcc Ag and hcp Zn.", "Our list of phases has no other structure of this formula, so none was compared."], "values": {"formation_energy_eV_per_atom": -0.262, "energy_above_hull_meV_per_atom": 19, "cohesive_energy_eV_per_atom": 3.51, "band_gap_eV": 0.0, "states_at_fermi_level_per_eV_per_atom": 0.21, "unenhanced_sommerfeld_coefficient_mJ_per_K2_per_mol_of_atoms": 0.48, "density_g_per_cm3": 10.8, "volume_Å3_per_atom": 15.39, "magnetic_order": "none", "dimensions_of_bonding": 3, "is_polar": false, "nearest_neighbours_Å": {"Pd–Zn": 2.61, "Pd–Ag": 2.67}, "neighbours": {"Pd1": "2 Zn at 2.61 Å, 6 Ag (2 at 2.67, 2 at 2.75 and 2 at 2.76 Å) and 5 Pd (1 at 3.11 and 4 at 3.14 Å)", "Pd2": "3 Zn (1 at 2.62 and 2 at 2.63 Å), 5 Ag at 2.70 to 2.88 Å and 5 Pd (3 at 2.95 and 2 at 3.14 Å)", "Ag1": "8 Pd (4 at 2.76 and 4 at 2.88 Å) and 4 Ag at 3.07 Å", "Ag2": "8 Pd (4 at 2.67 and 4 at 2.70 Å) and 4 Zn at 3.02 Å", "Ag3": "8 Pd (4 at 2.75 and 4 at 2.81 Å) and 4 Ag (2 at 3.07 and 2 at 3.09 Å)", "Zn": "8 Pd (2 at 2.61, 2 at 2.62 and 4 at 2.63 Å) and 2 Ag at 3.02 Å"}, "shortest_distances_of_other_pairs_Å": {"Zn–Zn": 3.19}, "lowest_mixture_of_other_formulas": [{"formula": "Pd2AgZn", "space_group": "P4/mmm", "share_of_atoms": 0.667, "formation_energy_eV_per_atom": -0.383, "structure_is_from": "OQMD"}, {"formula": "PdAg", "space_group": "R-3m", "share_of_atoms": 0.333, "formation_energy_eV_per_atom": -0.076, "structure_is_from": "the Materials Project"}], "energy_above_that_mixture_meV_per_atom": 19}, "structure": {"cell": {"a": 4.349, "b": 13.05, "c": 6.508}, "sites": [["Pd", "4k", 0, 0, 0.2608], ["Pd", "8n", 0, 0.3266, 0.2736], ["Ag", "2b", 0.5, 0, 0], ["Ag", "2c", 0.5, 0, 0.5], ["Ag", "4i", 0, 0.1659, 0], ["Zn", "4j", 0, 0.1608, 0.5]], "relaxed_in": "r²SCAN", "before_relaxation": {"source": "a calculated one from the Alexandria database", "space_group": "Cmmm", "cell": {"a": 4.433, "b": 13.29, "c": 6.482}, "sites": [["Pd", "4k", 0, 0, 0.2604], ["Pd", "8n", 0, 0.3265, 0.2725], ["Ag", "2b", 0.5, 0, 0], ["Ag", "2c", 0.5, 0, 0.5], ["Ag", "4i", 0, 0.1658, 0], ["Zn", "4j", 0, 0.1608, 0.5]]}}, "notes_on_the_results": {"notes": ["No lower state came from starting with parallel spins.", "Its electrons could fill whole bands, but these overlap the next by at least 1.61 eV."]}, "run_times": {"relaxation_and_ground_state": ["The learned potential PET-MAD, first guess at the structure, which DFT may not use (12 atoms): 13 s on 4 vCPUs (AMD EPYC).", "r²SCAN single point, 5 runs (12 atoms): from 16 s (48 k-points, spin-polarised) to 35 s (480 k-points) on 4 vCPUs (AMD EPYC), summing to 2.0 min.", "r²SCAN relaxation (12 atoms, 192 k-points, 8 steps): 19 s on 16 vCPUs (AMD EPYC).", "r²SCAN single point with band energies (12 atoms, 240 k-points, bands at 214 k-points): 16 s on 16 vCPUs (AMD EPYC).", "Together these used 18 vCPU-minutes."]}}